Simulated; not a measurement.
{"formula": "Sr2CuNpS5", "space_group": "Cmc2_1", "property": "relaxed structure and formation energy", "method": {"name": "r²SCAN", "program": "dft", "known_error": "On compounds of Pa to Cm in our tests, with or without rVV10, it missed over 50 measured formation enthalpies by 0.07 to 0.08 eV per atom and 147 volumes by 2.2% on average."}, "notes": ["A learned potential took the relaxation's first steps, and DFT finished it. No distortion of lower symmetry was looked for, except any that an order of spins or orbitals brings, so the crystal may be unstable against one.", "The values with spin–orbit coupling rest on a further run, with no atom moved and the spins started along c. All the others leave it out. With Pa to Cm we haven't tested the coupling's effect on the formation energy against measurement, and it can differ much between functionals and between programs.", "The hull is built from a list of measured and predicted phases of these elements, in the same method. Most of those were relaxed by a learned potential and then loosely by DFT, which in a few left the potential's cell as it was.", "In our tests the cohesive energies of 22 transition metals missed by 0.4 eV per atom on average, and a compound carries its elements' errors in proportion.", "In our tests the cohesive energies of Th to Cm missed by up to 1 eV per atom.", "A label such as Sr1 counts that element's sites, in the structure's order.", "Our list of phases has no other structure of this formula, so none was compared.", "A partly filled 5f shell has several states in r²SCAN, and a calculation can end in one that is up to 0.1 eV per atom above the lowest, with another gap and another ranking of the magnetic orders.", "The moments on neptunium are the spins alone, without the orbital moment, which opposes the spin and is usually as large or larger. The real moments on neptunium, and their order, may be quite different, or they may vanish.", "Neptunium has no stable isotope, so this crystal is radioactive.", "r²SCAN can choose the wrong magnetic order, or give one to a crystal that really has none."], "structure": {"cell": {"a": 4.006, "b": 17.054, "c": 12.376}, "sites": [["Sr", "4a", 0, 0.1111, 0], ["Sr", "4a", 0, 0.1173, 0.3608], ["Cu", "4a", 0, 0.4351, 0.2643], ["Np", "4a", 0, 0.1992, 0.6702], ["S", "4a", 0, 0.0491, 0.6729], ["S", "4a", 0, 0.2968, 0.0243], ["S", "4a", 0, 0.3035, 0.318], ["S", "4a", 0, 0.3511, 0.6785], ["S", "4a", 0, 0.501, 0.4218]], "relaxed_in": "r²SCAN", "before_relaxation": {"source": "a calculated one from the Alexandria database", "space_group": "Cmc2_1", "cell": {"a": 4.006, "b": 17.246, "c": 12.329}, "sites": [["Sr", "4a", 0, 0.1096, 0], ["Sr", "4a", 0, 0.1159, 0.3637], ["Cu", "4a", 0, 0.4317, 0.2601], ["Np", "4a", 0, 0.2024, 0.6703], ["S", "4a", 0, 0.0557, 0.6643], ["S", "4a", 0, 0.2937, 0.026], ["S", "4a", 0, 0.3013, 0.315], ["S", "4a", 0, 0.3528, 0.6794], ["S", "4a", 0, 0.4996, 0.4184]]}}, "values": {"formation_energy_eV_per_atom": -1.764, "energy_above_hull_meV_per_atom": 45, "cohesive_energy_eV_per_atom": 4.72, "band_gap_eV": 0.32, "gap_is_direct": false, "least_direct_gap_eV": 0.6, "density_g_per_cm3": 5.0, "volume_Å3_per_atom": 23.49, "magnetic_order": "antiferromagnetic", "kind_of_order_is_decided_in_this_method": true, "net_moment_μB_per_formula_unit": 0.0, "formation_energy_with_spin_orbit_eV_per_atom": -1.766, "band_gap_with_spin_orbit_eV": 0.27, "dimensions_of_bonding": 3, "is_polar": true, "nearest_neighbours_Å": {"Cu–S": 2.25, "Np–S": 2.56, "Sr–S": 2.92}, "neighbours": {"Sr1": "8 S at 2.93 to 3.47 Å", "Sr2": "8 S (7 at 2.92 to 3.22 and 1 at 3.67 Å) [1 more S at 4.03 Å]", "Cu": "4 S (1 at 2.25, 2 at 2.32 and 1 at 2.34 Å) and 2 Np at 3.26 Å [CuS₄ tetrahedron, angles 103 to 120°]", "Np": "6 S at 2.56 to 2.71 Å and 2 Cu at 3.26 Å [NpS₆ octahedron, angles 84 to 96°]", "S1": "2 Cu at 2.32 Å (120° apart), 1 Np at 2.56 Å and 2 Sr at 3.47 and 3.67 Å", "S2": "2 Np at 2.70 Å (96° apart) and 3 Sr (1 at 3.18 and 2 at 3.20 Å)", "S3": "1 Cu at 2.34 Å, 2 Np at 2.71 Å and 3 Sr (1 at 3.22 and 2 at 3.35 Å)", "S4": "1 Np at 2.59 Å and 4 Sr (2 at 3.05 and 2 at 3.06 Å)", "S5": "1 Cu at 2.25 Å and 4 Sr (2 at 2.92 and 2 at 2.93 Å)"}, "shortest_distances_of_other_pairs_Å": {"Sr–Cu": 3.63}, "lowest_mixture_of_other_formulas": [{"formula": "Sr2Cu2NpS5", "space_group": "C2/m", "share_of_atoms": 0.556, "formation_energy_eV_per_atom": -1.689, "structure_is_by_analogy": true}, {"formula": "NpS3", "space_group": "P2_1/m", "share_of_atoms": 0.222, "formation_energy_eV_per_atom": -1.451, "structure_is_by_analogy": true}, {"formula": "SrS", "space_group": "Fm-3m", "share_of_atoms": 0.222, "formation_energy_eV_per_atom": -2.464, "structure_is_from": "the Materials Project"}], "energy_above_that_mixture_meV_per_atom": 45}, "notes_on_the_results": {"notes": ["Through its 8 S, Sr1 shares faces with 3 Sr, edges with 3 Sr, 2 Cu and 3 Np, and corners with 4 Sr, 2 Cu and 3 Np. Through its 8 S, Sr2 shares faces with 3 Sr, edges with 3 Sr, 2 Cu and 3 Np, and corners with 4 Sr, 1 Cu and 3 Np. Through its 4 S, Cu shares edges with 4 Sr and 2 Np, and corners with 3 Sr and 2 Cu (Cu–S–Cu 120°). Through its 6 S, Np shares edges with 6 Sr, 2 Cu and 2 Np, and corners with 6 Sr.", "The formation energy is relative to fcc Sr (ferromagnetic in r²SCAN, unlike the real metal; the moments lower that metal by about 8 meV per Sr atom), fcc Cu, α-Np and orthorhombic S₈.", "The band gap is indirect, from the zone-boundary point k = (0, 1, 0) to the zone-boundary point k = (0.5, 0.5, 0.5). The least direct gap lies at a point near k = (0.11, 0.94, 0.17). r²SCAN puts the filled 5f levels of neptunium too high and the empty ones too low, so the real gap may be much wider than r²SCAN's. Here k is in the reciprocal axes of the conventional cell.", "Spin–orbit coupling changes the gap by at most a third, and on average narrows the direct gaps by under a third of the least one, so the bands are taken not to be inverted by it.", "A run with spin–orbit coupling can settle in several states, so it was started both afresh and from the saved density of a run without the coupling. The start from the density gives the values with the coupling, since it ended 213 meV per Np atom below the fresh start, which had no gap, or one under 0.05 eV. These starts can't rule out a still lower state. Each run that read the density was on the DFT code, and its time includes a repeat of the run that saved it."]}, "run_times": {"relaxation_and_ground_state": ["The learned potential PET-OMat, first guess at the structure, which DFT may not use (18 atoms): 10 s on 4 vCPUs (AMD EPYC).", "r²SCAN single point, 5 runs (18 atoms): from 70 s (24 k-points, light settings) to 8.0 min (24 k-points, spin-polarised, light settings) on 4 vCPUs (Intel Xeon), summing to 25 min.", "r²SCAN single point, 8 runs (spin-polarised): from 2.0 min (36 atoms, 24 k-points, light settings) to 13 min (18 atoms, 120 k-points) on 16 vCPUs (Intel Xeon), summing to 45 min.", "r²SCAN relaxation (18 atoms, 81 k-points, spin-polarised, 8 steps): 7.6 min on 16 vCPUs (Intel Xeon).", "r²SCAN relaxation (18 atoms, 120 k-points, spin-polarised, 4 steps): 8.2 min on 32 vCPUs (Intel Xeon).", "r²SCAN relaxation, with its SCF unconverged (18 atoms, 120 k-points, spin-polarised): 8.7 min on 16 vCPUs (Intel Xeon).", "r²SCAN single point with band energies, 6 runs (18 atoms, spin-polarised): from 87 s (24 k-points, bands at 13 k-points) to 9.7 min (120 k-points, bands at 152 k-points) on 16 vCPUs (Intel Xeon), summing to 30 min.", "r²SCAN+SOC single point with band energies (18 atoms, 24 k-points, bands at 13 k-points): 12 min on 16 vCPUs (Intel Xeon).", "r²SCAN+SOC single point with band energies, 2 runs (18 atoms, 24 k-points): 27 min (bands at 13 k-points) and 1.9 h (with a search for the band edges over many further k-points) on 4 vCPUs (Intel Xeon).", "Together these used 43 vCPU-hours."]}}